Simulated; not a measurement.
{"step": "H2* + F* → HF* + H*", "covered_by": "F*, 16 in the cell, or 14.6 a nm²", "face": "Ir(211)", "about": "Part of a network of reactions for the thermal atomic layer deposition of Ir on itself. The slab was cut from the crystal at rev-vdW-DF2's lattice (a = 3.859 Å), and is 8.5 Å thick, with its lowest 50% of atoms held. It has (111) terraces three atoms wide, between (100) steps. In rev-vdW-DF2's tests of this slab with Cl, CO and an adatom, a finer k-mesh than the energies' moved an energy of adsorption by up to 0.008 eV (0.4%), a wider cell (where the site was the same) by 0.009 eV (0.5%), and more held layers by 0.02 eV (1.2%), where the percentages are of those energies' mean size.", "method": "Plane-wave PAW DFT in our DFT code. rev-vdW-DF2 made the structures and vibrations, from starts that learned potentials proposed, and r²SCAN+rVV10, optB88-vdW and RPBE are single points on those structures. optB88-vdW is close kin to rev-vdW-DF2, so their agreement shows little. RPBE has no dispersion, so it binds large fragments too weakly, to the slab and to each other. A star marks what is adsorbed. Energies are electronic, with no zero-point energy unless they say so. PET-MAD ran with D3 dispersion. The slab is Ir72, with its lowest 36 atoms held, in a cell of 1.09 nm² by 25 Å, with a dipole correction. Its k-mesh is 2×2 shifted for structures and 3×3 shifted for energies, which are extrapolated from a Gaussian smearing of 0.2 eV. Each energy had a search for lower electronic states. rev-vdW-DF2's also tested for a magnet, and the other methods have spin only where it found one. In a bond or a structure the slab's atoms are marked (s) and the layer's (l), and z is from the slab's highest atom under the layer alone. Atoms count as bonded within 1.22 times the sum of their covalent radii plus 0.1 Å, and hollows of different stacking aren't told apart. Wavenumbers are with the slab held still, so by the reduced mass the stretch of a bond to one of its atoms is too low, by up to about half where that atom is much the lighter. The layer is held still too, so the stretch of a heavy atom's bond to one of its light atoms can be several times too low. The layer's copies are spectators, and whatever the equation names is added to them. Every structure has that same count, which stay whole on the slab but are arranged anew, and its energy is taken against the layer alone, as its own search arranged it, which needn't be the lowest way. What is added can squeeze the spectators into the rest of a small cell, which can cost more than on a wide face at this coverage. Only a metal atom that is added, bare or in a complex, may bond to spectators, and not if one of its ligands is their like. Any other bond to one counts as another species, and so as another step. Whether such a layer would form, or last at a process's temperature, isn't tested here. Each reactant and product is at its lowest found, in a cell of its own with the whole layer. But H2* was sought by landing the free molecule, so a lower form may lie behind a barrier. A path may pass through such a form, and the values still count from the given one.", "the_layer_alone_in_rev-vdW-DF2": {"copies_by_their_bonds": {"F to 2 Ir": 10, "F to 1 Ir": 6}}, "search": "The learned potential PET-MAD began 18 scans and 40 guesses with the bonds half made, tried tops in 32 further arrangements of the spectators, and refined the lowest. DFT tried 2 of its lowest paths, and a lower one may exist. Moves between sites, of the spectators too, are taken to be faster than the step.", "known_errors": ["Against 15 barriers of small molecules on Ru, Rh, Ir and NiAl, derived from measurements (three are those of functionals that match molecular beams, one of them RPBE), the mean absolute error was 0.41 eV (46% of the mean size) in rev-vdW-DF2, 0.50 (55%) in r²SCAN+rVV10, 0.35 (39%) in optB88-vdW and 0.16 (18%) in RPBE. On average rev-vdW-DF2 put the 7 from the gas 0.56 eV (77%) too low, the 5 splittings on the surface 0.29 eV (31%) too low and the 3 recombinations 0.28 eV (22%) too high. In rev-vdW-DF2, 29 differences between them of over 0.2 eV (0.87 on average) were 58% off, and 86% had the right sign. So rev-vdW-DF2 missed our pass mark (0.2 eV and 25%, with differences under 50% off and 85% right in sign). RPBE met it. Trends between faces are barely tested. No measured case had a halogen, a precursor or a large ligand, or was on Mo or a silicide.", "That check is of clean faces. Among spectators only two values were checked, water's binding among O on Ru and CO's barrier to burning among O on Rh (with 0.44 of a layer, against the measured 0.5), and the mean absolute error was 0.18 eV (20% of the mean size) in rev-vdW-DF2, 0.33 (37%) in r²SCAN+rVV10, 0.18 (21%) in optB88-vdW and 0.27 (30%) in RPBE. These are too few for a pass.", "A lower arrangement may exist. A fragment that is no step's reactant has seldom had such a start.", "Of 161 random states and tops on covered faces, a search twice as long from another seed found one lower by over 0.1 eV for 29 (18%), by 1.12 eV at most, and only a higher one for 25. It found one for 1 of the 2 that had none.", "In 14 random cases with no spin in the narrower cells, VASP's r²SCAN+rVV10 gave the saddles' heights over their two ends within 0.008 eV of this program's on average (1.0% of their mean size), and 0.04 eV at worst."], "outcome": "The top is a saddle that was converged on DFT's forces, with a negative curvature along its mode. DFT relaxations from its two sides gave the structures before and after it. Those could stop at 0.05 eV/Å, so either may be a shelf and no true minimum.", "top_above_the_reactants_eV": {"covered": {"rev-vdW-DF2": -0.01, "r²SCAN+rVV10": -0.25, "optB88-vdW": 0.11, "RPBE": 0.38, "range": "0.63 eV, 336% of their mean size (0.36 eV without RPBE)"}}, "top_above_the_products_eV": {"covered": {"rev-vdW-DF2": 1.56, "r²SCAN+rVV10": 1.28, "optB88-vdW": 1.63, "RPBE": 2.18, "range": "0.90 eV, 54% of their mean size (0.35 eV without RPBE)"}}, "reaction_energy_eV": {"covered": {"rev-vdW-DF2": -1.57, "r²SCAN+rVV10": -1.53, "optB88-vdW": -1.52, "RPBE": -1.8, "range": "0.28 eV, 17% of their mean size (0.05 eV without RPBE)", "signs": "agree"}, "clean": {"rev-vdW-DF2": -0.63, "r²SCAN+rVV10": -0.71, "optB88-vdW": -0.51, "RPBE": -0.58}}, "rates": {"about": "By transition-state theory, at kT/h over the highest in free energy of the top and the two sides, with no tunnelling, diffusion or count of equivalent paths. Where two fragments meet, a constant is per site, and is to be multiplied by both coverages. The adsorbate's atoms vibrate harmonically on a rigid slab, with imaginary modes and those under 50 cm⁻¹ raised to that, which understates the entropy of what is loosely bound. They leave out the layer's own vibrations and the entropy of its arrangements.", "°C": [200, 300, 400], "forward": {"rev-vdW-DF2_zero_point_change_to_the_top_eV": 0.03, "rev-vdW-DF2_prefactor_over_the_top_at_300_°C_per_s": "9.8e+09", "log10_rate_constant_per_s": {"rev-vdW-DF2": [10.0, 9.8, 9.7], "r²SCAN+rVV10": [12.5, 11.9, 11.5], "optB88-vdW": [8.7, 8.7, 8.8], "RPBE": [5.9, 6.4, 6.8], "range": [6.6, 5.5, 4.7], "range_without_RPBE": [3.8, 3.2, 2.7]}}, "backward": {"rev-vdW-DF2_zero_point_change_to_the_top_eV": -0.11, "rev-vdW-DF2_prefactor_over_the_top_at_300_°C_per_s": "2.1e+11", "log10_rate_constant_per_s": {"rev-vdW-DF2": [-4.1, -1.5, 0.4], "r²SCAN+rVV10": [-1.1, 1.0, 2.5], "optB88-vdW": [-4.8, -2.1, -0.1], "RPBE": [-10.7, -6.9, -4.2], "range": [9.6, 7.9, 6.7], "range_without_RPBE": [3.7, 3.1, 2.6]}}}, "in_rev-vdW-DF2": {"apart": {"H2*": "it lies clear of the slab", "F*": "F to 1 Ir", "HF*": "it lies clear of the slab", "H*": "H to 1 Ir"}, "along_the_path": {"before": {"eV_against_the_top_on_the_structures_mesh": -0.24, "parting_H1–H2_Å": 0.88, "forming_H2–F3_Å": 2.16, "bonded": "H to 1 Ir (×2); F to 2 Ir"}, "top": {"eV_against_the_top_on_the_structures_mesh": 0.0, "parting_H1–H2_Å": 1.01, "forming_H2–F3_Å": 1.34, "bonded": "H to 1 Ir (×2); F to 1 Ir"}, "after": {"eV_against_the_top_on_the_structures_mesh": -1.24, "parting_H1–H2_Å": 2.34, "forming_H2–F3_Å": 0.99, "bonded": "H to 1 Ir"}}, "at_the_top": {"bonds_to_the_slab_Å": {"H1–Ir(s)": [1.68], "H2–Ir(s)": [1.94], "F3–Ir(s)": [2.22]}, "bader_charge_e": -0.27, "bader_charges_e": {"H1": -0.07, "H2": 0.38, "F3": -0.59}, "work_function_eV": {"the_layer_alone": 7.88, "with_it": 7.8}, "wavenumbers_cm-1": "846i 215 219 409 533 796 810 1303 1933", "to_the_nearest_spectators_Å": ["F3–F(l) 2.48", "H1–F(l) 2.57", "F3–F(l) 2.61"], "structure_Å": "H1 0.00 0.00 0.82; H2 -0.07 -0.99 0.60; F3 -0.25 -2.30 0.74; Ir(s) 0.35 0.28 -0.80; Ir(s) -1.43 -4.03 -0.01; F(l) 2.17 -1.81 1.02; F(l) 1.61 1.84 1.62; F(l) -2.35 -0.77 0.49"}}, "notes": ["The clean face's top is no saddle.", "The two faces' tops are bound in unlike ways, so their difference includes a change of path.", "Where a top lies below the reactants or the products, the barrier is only the rise to the higher of those."], "doubts": ["Some of these results are doubtful; see the notes after them."], "notes_on_the_results": {"doubts": ["In rev-vdW-DF2 4 of 5 starts of H2* on the clean face didn't stay as they were. The lowest of those became 2 H*, 1.46 eV below the given state, which may be short-lived.", "On PET-MAD 32 of 40 starts of H2* on the clean face broke up, so it may split as it lands. Its state is only the lowest that stayed whole.", "In rev-vdW-DF2 2 of 5 starts of HF* didn't stay as they were. The lowest of those bonded to a spectator, or changed or pushed off one, 0.00 eV below the given state.", "The clean face's top had the program's warning on its electronic state: density in vacuum."]}, "run_times": ["a search for a fragment's layers with the learned potential PET-MAD (98 atoms): 3,313 s on 16 vCPUs (AMD EPYC).", "anneals by molecular dynamics, and relaxations with a learned potential, and not DFT (88 atoms): 56 s on one shared H100.", "relaxations with a learned potential, and not DFT (88 atoms): 1 s on one shared H100.", "rev-vdW-DF2 relaxation of a slab in our DFT code, 5 runs (88 atoms): 73 to 128 s each on 16 vCPUs (AMD EPYC, Intel Xeon).", "rev-vdW-DF2 single point on a slab in our DFT code, with a search for lower electronic states, 3 runs (88 to 91 atoms): 56 to 698 s each on 16 vCPUs (AMD EPYC).", "a search for a fragment's poses with the learned potential PET-MAD (74 atoms): 238 s on 16 vCPUs (Intel Xeon).", "a search for a step's saddles with the learned potential PET-MAD, 2 runs (75 to 91 atoms): 2,204 to 4,585 s each on 16 vCPUs (AMD EPYC, Intel Xeon).", "a search for a fragment's poses among spectators with the learned potential PET-MAD (90 atoms): 581 s on 16 vCPUs (Intel Xeon).", "rev-vdW-DF2 search for a saddle and its ends in our DFT code, with the learned potential PET-MAD choosing the steps (91 atoms): 1,671 s on 16 vCPUs (Intel Xeon).", "r²SCAN+rVV10 single point on a slab in our DFT code, with a search for lower electronic states, 2 runs (88 to 91 atoms): 198 to 261 s each on 16 vCPUs (AMD EPYC).", "optB88-vdW single point on a slab in our DFT code, with a search for lower electronic states, 2 runs (88 to 91 atoms): 75 to 119 s each on 16 vCPUs (Intel Xeon).", "RPBE single point on a slab in our DFT code, with a search for lower electronic states, 2 runs (88 to 91 atoms): 63 to 64 s each on 16 vCPUs (AMD EPYC, Intel Xeon).", "rev-vdW-DF2 force constants of an adsorbate by finite differences in our DFT code (91 atoms): 311 s on 16 vCPUs (AMD EPYC)."]}